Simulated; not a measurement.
{"formula": "YIrC2", "space_group": "Amm2", "property": "Mössbauer parameters", "of": {"nucleus": "193Ir"}, "method": {"name": "r²SCAN", "program": "dft", "known_error": "These runs use's own PAW data, which differ from the ground state's."}, "notes": ["Spin–orbit coupling is left out, which can move the gradients at and beside Ir. In our tests it moved some heavy elements' by next to nothing, and Bi's in Bi₂Se₃ by over half.", "The line was fitted to shifts from −2.26 to +0.26 mm/s, so one outside that range may be further off."], "structure": {"cell": {"a": 3.595, "b": 4.611, "c": 6.542}, "sites": [["Y", "2a", 0, 0, 0], ["Ir", "2b", 0.5, 0, 0.375], ["C", "4e", 0.5, 0.1479, 0.682]], "relaxed_in": "r²SCAN", "starting_structure": "a guess, made by putting other elements into another crystal's structure, and relaxing or resizing it with learned potentials"}, "values": {"sites": {"Ir": {"isomer_shift_mm_per_s": 0.35, "quadrupole_splitting_mm_per_s": 9.01, "Vzz_1e21_V_per_m2": 58.1, "asymmetry": 0.18, "Vzz_axis": "along a"}}}, "ground_state": {"method": "r²SCAN", "program": "dft", "energy_above_hull_meV_per_atom": 96, "magnetic_order": "none"}, "notes_on_the_results": {"notes": ["The parameters are for atoms at rest. Velocities are for the γ ray of 73 keV. The splitting has the sign of eQVzz, for the ground level's tabulated quadrupole moment Q of +751 mb (Stone, IAEA, INDC(NDS)-0833, 2021).", "By Löwdin's projections in the DFT code, Ir's d orbitals hold 7.84 electrons, and dxy + dx²−y² − (dxz + dyz)/2 − dz² is −0.33, with z along the axis of Vzz. These counts move charge from anions to cations, so they compare only between sites with like neighbours, and to about 0.03 electron. A positive imbalance makes Vzz more positive, but uneven p orbitals, which aren't counted, often outweigh it.", "The isomer shift is against Ir metal, from the density at the nucleus by a straight line that is fitted to the measured shifts of 7 sites. So few sites make the known error itself unsure, and five of them are complex ions, which we calculated in salts of our own choice."]}, "run_times": {"this_property": ["r²SCAN single point with electric field gradients (4 atoms, 18,432 k-points): 2.5 min on 4 vCPUs (Intel Xeon).", "r²SCAN single point with electric field gradients on a coarser k-mesh as a check (4 atoms, 7,600 k-points): 49 s on 4 vCPUs (Intel Xeon).", "r²SCAN single point (4 atoms, 4,000 k-points): 23 s on 4 vCPUs (AMD EPYC).", "Together these used 15 vCPU-minutes."]}}